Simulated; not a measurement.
{"formula": "CsInSe2", "space_group": "C2/c", "property": "refractive index and optical absorption", "method": {"name": "r²SCAN+rVV10 by independent particles, moved to HSE06's gap, without excitons, local fields, phonons or spin–orbit coupling", "program": "dft", "known_error": "In our tests on 54 crystals with direct gaps over 1.2 eV, it missed the refractive index measured below the gap by 3% on average, while Abbe numbers were about a quarter too high, and absorption near the edge was often only half the measured."}, "notes": ["The onsets share the error of HSE06's gap. In our tests on 150 semiconductors to which it gave 1 to 4 eV, HSE06 missed the measured gap by 0.3 eV on average, and was up to about 1 eV too narrow in ionic ones.", "The remaining notes are on the crystal's structure and ground state.", "The gap in r²SCAN+rVV10 is typically 20 to 30% too narrow, by our tests."], "caution": "Some of these results are doubtful; see the notes after them.", "structure": {"cell": {"a": 11.581, "b": 11.581, "c": 17.05, "beta": 99.72}, "sites": [["Cs", "8f", 0.036, 0.1869, 0.3949], ["Cs", "8f", 0.215, 0.4372, 0.1091], ["In", "8f", 0.1033, 0.1885, 0.6653], ["In", "8f", 0.1454, 0.4373, 0.8344], ["Se", "4e", 0, 0.424, 0.25], ["Se", "4e", 0, 0.95, 0.25], ["Se", "8f", 0.0448, 0.3132, 0.9301], ["Se", "8f", 0.2056, 0.0627, 0.5707], ["Se", "8f", 0.237, 0.1872, 0.2501]], "relaxed_in": "r²SCAN+rVV10", "starting_structure": "a calculated one from the Materials Project"}, "values": {"refractive_index_at_long_wavelengths": 2.2, "electronic_permittivity": 4.84, "refractive_index_at_589_nm": 2.34, "refractive_index_at_589_nm_by_polarisation": {"perpendicular to the ab plane": 2.32, "along b": 2.35, "along a": 2.35}, "birefringence_at_long_wavelengths": 0.009, "birefringence_at_589_nm": 0.032, "abbe_number": null, "onset_of_direct_absorption_at_1_per_μm_eV": 2.77, "onset_above_band_gap_eV": 0.05, "onset_of_direct_absorption_at_10_per_μm_eV": 3.43, "direct_absorption_at_589_nm_per_μm": 0, "efficiency_of_an_ideal_solar_cell_0.5_μm_thick_by_direct_absorption_percent": 7.4}, "ground_state": {"method": "r²SCAN+rVV10", "program": "dft", "energy_above_hull_meV_per_atom": 0, "magnetic_order": "none"}, "notes_on_the_results": {"notes": ["Every transition is moved up by 0.50 eV, which makes the least direct gap 2.71 eV, as in HSE06. That is also its band gap.", "The transition across r²SCAN+rVV10's least direct gap, at Γ, is allowed: its Kane energy 2|p|²/m is 4.74 eV, as a mean over polarisations. That is summed over the 4 transitions within about 0.03 eV of the lowest.", "Some polarisation reaches 1 per μm at 2.75 eV, and at 3.04 eV all of them do, a spread of 0.29 eV. The first polarisation lies along b and the last perpendicular to the ab plane, 90° apart.", "Up to 10 eV, the mean ε₂, smoothed by 0.1 eV, has a peak of 7.7 at 6.2 eV.", "The mean index rises by 0.1403 from 656 to 486 nm, for an Abbe number of 9.6, which doesn't count, since the crystal absorbs at or near those wavelengths.", "Sunlight (AM1.5G) offers 3.9 mA/cm² above the band gap of 2.71 eV, of which a film 500 nm thick on a mirror, with no reflection at its front, absorbs 3.4. With only the radiative loss of a perfect absorber with that gap, a film's efficiency would be 7.4%.", "Spin–orbit coupling, which is left out, narrows the least direct gap by 0.14 eV, and may move the onsets by as much."]}, "run_times": {"this_property": ["HSE06 single point with band energies (32 atoms, 4 k-points, bands at 3 k-points): 37 s on 32 vCPUs (Intel Xeon).", "r²SCAN+rVV10 single point with independent-particle optics (32 atoms, 18 k-points, 407 bands, k·p interpolation between the k-points): 82 s on 16 vCPUs (Intel Xeon).", "r²SCAN+rVV10 single point with independent-particle optics (32 atoms, 18 k-points, 1 k-point for the optics, 65 empty bands): 75 s on 16 vCPUs (Intel Xeon).", "Together these used 62 vCPU-minutes."]}}